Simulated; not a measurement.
{"formula": "C10H24BrN2NaO5", "space_group": "C2", "property": "Seebeck coefficient against doping and temperature", "of": {"carriers": "holes"}, "method": {"name": "Boltzmann equation at a constant relaxation time, on r²SCAN's bands with spin–orbit coupling and without rVV10", "program": "The DFT code and BoltzTraP2 26.3.1", "known_error": "In our only tests with gaps over 1 eV in r²SCAN, on three oxides and TiCoSb, whose gaps reach 2.2 eV, it fell short of all 14 measured coefficients, typically by a third. Our checks add no k-points between the lines that a note describes, so a value can occasionally be off by several times what they show, above all where many bands cross near an edge, as in a supercell."}, "notes": ["Each mass is that of one parabolic band with as many holes and the same conductivity or Seebeck coefficient.", "While one sign of carrier conducts, the coefficient depends on how the relaxation time changes with energy, and not on its length. The second set of values has scattering in proportion to the density of states, which in doped crystals missed measurements by more, nearly always falling short, and sometimes had the wrong sign.", "Doping only moves the Fermi level in the static crystal's bands, which is crude at 10²¹ per cm³. Phonon drag and polarons are left out, and whether the crystal can be so doped or so heated isn't calculated.", "The remaining notes are on the crystal's structure and ground state.", "The gap in r²SCAN+rVV10 is typically 20 to 30% too narrow, by our tests."], "caution": "Some of these results are doubtful; see the notes after them.", "values": {"net_doping_per_cm3": [1e+18, 1e+19, 1e+20, 1e+21], "seebeck_coefficient_microvolt_per_K": {"300 K": [776, 577, 378, 175], "600 K": [798, 599, 400, 196], "900 K": [812, 613, 414, 211]}, "seebeck_coefficient_with_scattering_by_density_of_states_microvolt_per_K": {"300 K": [784, 586, 387, 186], "600 K": [809, 611, 412, 209], "900 K": [826, 628, 429, 227]}, "seebeck_coefficient_by_axis_microvolt_per_K": {"best conducting": {"300 K": [771, 573, 374, 170], "600 K": [793, 595, 396, 192], "900 K": [803, 604, 405, 201]}, "second": {"300 K": [804, 605, 406, 203], "600 K": [815, 617, 418, 214], "900 K": [840, 641, 443, 243]}, "third": {"300 K": [854, 656, 457, 254], "600 K": [847, 649, 450, 245], "900 K": [902, 703, 505, 306]}}, "conductivity_over_relaxation_time_1e18_per_ohm_m_s": {"300 K": [0.00056, 0.0056, 0.055, 0.49], "600 K": [0.0003, 0.0029, 0.029, 0.27], "900 K": [0.0002, 0.002, 0.02, 0.19]}, "conductivity_over_relaxation_time_by_axis_1e18_per_ohm_m_s": {"best conducting": {"300 K": [0.0015, 0.015, 0.15, 1.3], "600 K": [0.00076, 0.0076, 0.075, 0.68], "900 K": [0.00051, 0.0051, 0.05, 0.46]}, "second": {"300 K": [0.00016, 0.0016, 0.015, 0.15], "600 K": [9.9e-05, 0.00099, 0.0098, 0.092], "900 K": [7.5e-05, 0.00075, 0.0074, 0.07]}, "third": {"300 K": [3.3e-05, 0.00033, 0.0033, 0.034], "600 K": [2.9e-05, 0.00028, 0.0028, 0.028], "900 K": [2.7e-05, 0.00027, 0.0027, 0.026]}}, "fermi_level_below_the_valence_band_top_eV": {"300 K": [-0.21, -0.15, -0.09, -0.02], "600 K": [-0.44, -0.32, -0.2, -0.08], "900 K": [-0.68, -0.5, -0.32, -0.14]}, "conductivity_mass_in_electron_masses": {"300 K": [51, 51, 51, 58], "600 K": [95, 96, 96, 110], "900 K": [140, 140, 140, 150]}, "seebeck_mass_in_electron_masses": {"300 K": [8.9, 8.9, 8.8, 7.7], "600 K": [5.3, 5.3, 5.2, 4.6], "900 K": [3.9, 3.9, 3.9, 3.5]}, "highest_power_factor_over_relaxation_time_1e10_W_per_m_K2_s": {"300 K": 1.5, "600 K": 1.0, "900 K": 0.83}, "doping_at_that_power_factor_per_cm3": {"300 K": 8e+20, "600 K": 9e+20, "900 K": 1e+21}, "seebeck_coefficient_at_that_power_factor_microvolt_per_K": {"300 K": 199, "600 K": 203, "900 K": 211}, "gap_of_these_bands_eV": 5.46}, "structure": {"cell": {"a": 8.939, "b": 6.441, "c": 12.957, "beta": 104.75}, "sites": [["Na", "2a", 0, 0.0001, 0], ["C", "4c", 0.0826, 0.5277, 0.3559], ["C", "4c", 0.0776, 0.7439, 0.7795], ["C", "4c", 0.115, 0.3606, 0.7835], ["C", "4c", 0.1886, 0.5663, 0.6459], ["C", "4c", 0.226, 0.7986, 0.8641], ["O", "2a", 0, 0.6392, 0], ["O", "4c", 0.1549, 0.1922, 0.1282], ["O", "4c", 0.2119, 0.9559, 0.9181], ["N", "4c", 0.0776, 0.5498, 0.7147], ["H", "4c", -0.0138, 0.7247, 0.8205], ["H", "4c", 0.0339, 0.3483, 0.833], ["H", "4c", 0.0477, 0.871, 0.7219], ["H", "4c", 0.092, 0.5506, 0.0206], ["H", "4c", 0.1025, 0.2277, 0.73], ["H", "4c", 0.0858, 0.3892, 0.4048], ["H", "4c", 0.1092, 0.6662, 0.4054], ["H", "4c", 0.1627, 0.5126, 0.3056], ["H", "4c", 0.1776, 0.4252, 0.5982], ["H", "4c", 0.1572, 0.7022, 0.5948], ["H", "4c", 0.2325, 0.3742, 0.8324], ["H", "4c", 0.1957, 0.0818, 0.3022], ["Br", "2b", 0, 0.046, 0.5]], "relaxed_in": "r²SCAN+rVV10", "starting_structure": "a measured one from the Crystallography Open Database"}, "ground_state": {"method": "r²SCAN+rVV10", "program": "dft", "energy_above_hull_meV_per_atom": 121, "magnetic_order": "none"}, "notes_on_the_results": {"notes": ["The holes are so heavy that they may hop rather than move in bands, which the calculation assumes.", "The bands have a gap of 5.46 eV, against a gap of 5.56 eV without spin–orbit coupling.", "The sums count the calculated bands' states within 1.2 eV of the band edges, with BoltzTraP2's limit on the Fermi function's argument (fd._FD_XMAX) set to 60. For the second set, our script finds the mean squared velocity at each energy in bins of 0.005 meV, on up to eight randomly shifted k-meshes.", "BoltzTraP2 interpolated the bands from 472 k-points that symmetry leaves distinct, and misses further points near the edges by about 1 meV. The crystal's lattice planes lie up to 12.5 Å apart, so each k-point near a band edge was put on a line of 16 across the zone, at right angles to those planes. As a check, the sums were repeated with lines of half as many, and with a Fourier series that is smoother from one line to the next, each time with other random shifts. That changes the given tables of Seebeck coefficients and conductivities by 4% or less, with a coefficient's size taken as at least 86 μV/K and at most 500.", "The values without an axis are for grains of all orientations side by side. In so low a symmetry the axes are the conductivity's principal ones, which are found anew at each doping and temperature. It can conduct under 5% as well along the third as it does at best, so the coefficient there is of little use.", "The highest power factor is sought among the dopings of 10¹⁷ to 10²¹ per cm³ that give the coefficient the carriers' own sign, and leave the Fermi level within 0.5 eV of the gap. At 900 K it is still rising at one of those limits.", "The remaining notes are on the crystal's structure and ground state.", "Its volume ends 6% smaller than in the measured structure from which it began. The calculation leaves out thermal and zero-point expansion."]}, "run_times": {"this_property": ["r²SCAN single point (43 atoms, 30 k-points): 16 s on 4 vCPUs (AMD EPYC).", "r²SCAN single point (43 atoms, 120 k-points): 12 s on 16 vCPUs (AMD EPYC).", "r²SCAN single point with band energies, 2 runs (43 atoms, 30 k-points): 11 s (bands at 20 k-points) and 20 s (bands at 73 k-points) on 16 vCPUs (AMD EPYC).", "r²SCAN+SOC single point with band energies, 2 runs (43 atoms, 30 k-points): 39 s (bands at 85 k-points) and 72 s (bands at 39 k-points) on 16 vCPUs.", "r²SCAN+SOC single point with band energies, 2 runs (43 atoms, 30 k-points, bands at 197 k-points): 2.5 to 4.9 min each on 16 vCPUs (Intel Xeon).", "BoltzTraP2, band interpolation and Boltzmann transport, 3 runs (43 atoms, 28 bands): from 29 s (240 irreducible k-points) to 49 s (472 irreducible k-points) on 4 vCPUs (AMD EPYC), summing to 1.9 min.", "Together these used 2.8 vCPU-hours."]}}